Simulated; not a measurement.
{"formula": "MnWO4", "space_group": "P2/c", "property": "relaxed structure and ground state", "method": {"name": "r²SCAN+rVV10", "program": "dft", "spin_orbit_shift_from": {"band gap": "r²SCAN+rVV10+SOC", "formation energy": "r²SCAN+rVV10+SOC"}, "in_general": "The crystal is relaxed with density functional theory in a plane-wave PAW code, using r²SCAN+rVV10, with spin. That is r²SCAN, a meta-GGA functional, with the nonlocal rVV10 term for dispersion forces. DFT starts from a learned potential's guess (PET-MAD or PET-OMat) where that lies near the starting structure, and from the starting structure too where the guess goes far. A few collinear magnetic orders are tried wherever a moment survives, and the relaxation keeps the starting symmetry unless such an order lowers it. All this is at 0 K, for perfectly ordered crystals, without zero-point energy, spin–orbit coupling or a Hubbard U."}, "values": {"volume_Å3_per_atom": 11.26, "density_g_per_cm3": 7.44, "formation_energy_eV_per_atom": -2.34, "cohesive_energy_eV_per_atom": 6.22, "band_gap_eV": 1.81, "least_direct_gap_eV": 1.87, "formation_energy_with_spin_orbit_eV_per_atom": -2.331, "band_gap_with_spin_orbit_eV": 1.79, "magnetic_order": "antiferromagnetic", "net_spin_moment_μB_per_formula_unit": 0.0, "largest_atomic_spin_moment_μB": 4.05}, "structure": {"cell": {"a": 4.756, "b": 5.717, "c": 4.97, "beta": 91.02}, "sites": [["Mn", "2e", 0, 0.1796, 0.25], ["W", "2f", 0.5, 0.6807, 0.25], ["O", "4g", 0.2454, 0.1235, 0.6017], ["O", "4g", 0.2856, 0.3958, 0.0592]], "relaxed_in": "r²SCAN+rVV10", "starting_structure": "a measured one from the Crystallography Open Database", "before_relaxation": {"space_group": "P2/c", "cell": {"a": 4.828, "b": 5.761, "c": 4.997, "beta": 91.14}, "sites": [["Mn", "2e", 0, 0.1849, 0.25], ["W", "2f", 0.5, 0.68, 0.25], ["O", "4g", 0.25, 0.125, 0.608], ["O", "4g", 0.289, 0.398, 0.059]]}}, "measured": ["Measured at an unlisted temperature: a = 4.828 Å, b = 5.761 Å, c = 4.997 Å and β = 91.14° (Zeitschrift für Kristallographie 207, 193, 1993; COD 9013908). The relaxed volume is 2.8% smaller. In the measured cell, the relaxed fractional coordinates put every atom within 0.04 Å of its measured place."], "notes_on_the_results": {"notes": ["Relaxed MnWO₄: space group P2/c, 12 atoms in the primitive cell, 11.26 Å³ per atom, 7.44 g/cm³", "Neighbours: Mn has 6 O (2 at 2.08, 2 at 2.11 and 2 at 2.22 Å) [MnO₆ octahedron, angles 78 to 107°]. W has 6 O (2 at 1.80, 2 at 1.91 and 2 at 2.13 Å) [WO₆ octahedron, uneven bonds, angles 74 to 103°]. O1 has 1 W at 1.80 Å and 2 Mn at 2.11 and 2.22 Å. O2 has 2 W at 1.91 and 2.13 Å and 1 Mn at 2.08 Å. The shortest Mn–Mn distance is 3.22 Å, W–W 3.23 Å and Mn–W 3.50 Å.", "Formation energy: −2.340 eV per atom, from antiferromagnetic δ-Mn (space group Im-3m, lower in r²SCAN+rVV10 than its usual form), bcc W (space group Im-3m) and O₂ molecules.", "Cohesive energy: 6.22 eV per atom, from free atoms. The elements' own are Mn 3.46, W 8.40, O 2.85. The calculated values leave out spin–orbit coupling, which lowers the cohesive energy of this crystal by 0.07 eV per atom, to 6.15. That estimate combines the change in its formation energy with those in the elements' own cohesive energies.", "Magnetism: antiferromagnetic, with no net moment. Spins are parallel out to 4.43 Å, and opposed in all of the Mn–Mn pairs at 4.76 Å and in none at 4.97 Å. The spins form alternating (100) layers, 4.8 Å apart. The moments within atomic spheres, whose radii are about 0.4 of each atom's shortest bond and so grow with it, are Mn ±4.05 μB.", "This is the lowest state found from 14 collinear starts. On the structure relaxed from parallel spins, rougher runs with fewer k-points give the states these energies in meV per Mn, by the share of Mn–Mn pairs that are opposed: this order (none at 3.23 Å, none at 4.42 Å and all at 4.77 Å), −24; half at 3.23 Å, half at 4.42 Å and all at 4.77 Å, −20; half at 3.23 Å, half at 4.42 Å and none at 4.77 Å, −19.2; half at 3.23 Å, half at 4.42 Å and half at 4.77 Å, −18.9; all at 3.23 Å, all at 4.42 Å and none at 4.77 Å, −18.5; parallel, 0. With each relaxed and with the full k-points, this state lies 25 meV per Mn below parallel spins. The list leaves out further states, from −18.4 up.", "Band gap (r²SCAN+rVV10): 1.81 eV, indirect. The least direct gap is 1.87 eV. That is in the zone of the magnetic cell, which is twice as large as the crystal's primitive cell and folds its bands.", "Band gap in r²SCAN+rVV10, with spin–orbit coupling: 1.79 eV, against 1.81 eV without it.", "Spin moments in μB with the coupling (and without it, on the same k-mesh), given without their signs, and started from the ground state's own along c: Mn 4.05 (4.05). Orbital moments aren't counted.", "In r²SCAN+rVV10 the coupling raises the formation energy by 0.009 eV per atom, to −2.331."]}, "run_times": {"this_calculation": ["r²SCAN+rVV10 single point, 17 runs (spin-polarised): from 15 s (12 atoms, 48 k-points, light settings) to 91 s (24 atoms, 24 k-points) on 4 vCPUs (Intel Xeon), summing to 11 min.", "r²SCAN+rVV10 single point, 8 runs (spin-polarised): from 7 s (24 atoms, 24 k-points, light settings) to 2.4 min (12 atoms, 300 k-points) on 16 vCPUs (Intel Xeon), summing to 5.4 min.", "r²SCAN+rVV10 relaxation, 2 runs (spin-polarised): 36 s (12 atoms, 72 k-points, 8 steps) and 47 s (24 atoms, 36 k-points, 7 steps) on 16 vCPUs (Intel Xeon).", "r²SCAN+rVV10 single point with band energies, 3 runs (24 atoms, 144 k-points, spin-polarised): from 25 s (bands at 20 k-points) to 72 s (bands at 45 k-points) on 16 vCPUs (Intel Xeon), summing to 2.3 min.", "r²SCAN+rVV10+SOC single point with band energies (24 atoms, 24 k-points, bands at 17 k-points): 2.9 min on 16 vCPUs (Intel Xeon).", "Together these used 3.9 vCPU-hours."]}}